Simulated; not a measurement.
{"formula": "LaMg4Pd", "space_group": "Pmma", "property": "surface energy and work function", "of": {"face": "(1 0 0)", "termination": "half a plane of Mg, with Mg at 0.54 Å and LaMgPd at 2.19 Å beneath it as cut"}, "method": {"name": "r²SCAN on a slab", "program": "dft", "known_error": "In our r²SCAN tests, work functions were 0.2 eV too low on average and up to 0.7 (37 faces of 16 crystals), and five elements' mean surface energies within 21% of measurement; compounds' are untested."}, "notes": ["The surface stress is rough: in our test on one face of a metal, it went from 0.8 to 1.9 N/m with the mesh and the thickness.", "The cut leaves half of one plane on each side, and a face that ends in a whole plane can have very different values.", "The cut breaks 21.5 Mg–Mg (3.09 to 3.34 Å), 15.4 La–Mg (3.57 to 3.76 Å) and 3.1 Mg–Pd (2.68 Å) bonds per nm², for the two new faces together.", "The slab is bare and stoichiometric. A learned potential (PET-OMat) chose its cut and starting positions, from which r²SCAN relaxed it. A reconstruction may have been missed, and no other thickness was tried."], "structure": {"cell": {"a": 8.763, "b": 4.301, "c": 7.567}, "sites": [["La", "2e", 0.25, 0, 0.4032], ["Mg", "2a", 0, 0, 0], ["Mg", "2f", 0.25, 0.5, 0.0416], ["Mg", "4j", 0.0613, 0.5, 0.7033], ["Pd", "2e", 0.25, 0, 0.797]], "relaxed_in": "r²SCAN", "starting_structure": "a calculated one from the Alexandria database", "slab": {"atoms": 48, "thickness_A": 17.5, "surface_cell": {"a": 4.3, "b": 15.13, "gamma": 90.0}}}, "values": {"surface_energy_J_per_m2": 0.98, "work_function_eV": 3.37, "tensile_surface_stress_averaged_over_directions_N_per_m": 0.5, "outer_atoms_move_out_from_slab_middle_A": {"Mg": -0.12}}, "ground_state": {"method": "r²SCAN", "program": "dft", "energy_above_hull_meV_per_atom": 14, "magnetic_order": "none"}, "notes_on_the_results": {"notes": ["Another cut of this face gives 0.98 J/m², as the mean of its two sides."]}, "run_times": {"this_property": ["The learned potential PET-OMat, first guess at the structure, which DFT may not use (12 atoms): 7 s on 4 vCPUs (Intel Xeon).", "The learned potential PET-OMat, screening and relaxations of candidate slabs, 3 runs (at most 112 atoms): from 39 s (1 face) to 3.8 min (13 faces) on 16 vCPUs, summing to 6.2 min.", "r²SCAN relaxation in a fixed cell, 5 runs (cell with vacuum): from 17 s (24 atoms, 45 k-points, 4 steps) to 75 s (48 atoms, 18 k-points, 5 steps) on 16 vCPUs (AMD EPYC), summing to 3.8 min.", "r²SCAN single point, 8 runs: from 18 s (12 atoms, 780 k-points) to 58 s (48 atoms, 39 k-points, cell with vacuum) on 16 vCPUs (AMD EPYC), summing to 4.2 min.", "r²SCAN single point, 3 runs: from 12 s (12 atoms, 832 k-points) to 74 s (24 atoms, 104 k-points, cell with vacuum) on 16 vCPUs, summing to 1.8 min.", "r²SCAN relaxation in a fixed cell (24 atoms, 45 k-points, cell with vacuum, 4 steps): 54 s on 16 vCPUs (Intel Xeon).", "Together these used 4.5 vCPU-hours.", "These runs were for 6 cuts of its faces together."]}}